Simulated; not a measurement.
{"formula": "Tl3MnPa2S6", "space_group": "C2/m", "property": "magnetic ground state among collinear orders", "method": {"name": "r²SCAN+rVV10", "program": "dft", "known_error": "On compounds of Ce, Yb and the actinides in our tests, it told rightly whether a magnet has a net moment or is an antiferromagnet in 29 of 41, and gave moments to 30 of 43 that have no magnetic order. Its competing phases and elements may have used any of our builds. Put on one zero, their energies agreed within 0.13 meV per atom in nine of ten, but about one magnetic run in fifty ended in another state."}, "notes": ["The moments are spins alone, and a site's is that within a sphere whose radius is about 0.4 of its atom's shortest bond.", "A label such as S1 counts that element's sites, in the structure's order.", "The values with spin–orbit coupling rest on a further run, with no atom moved and the spins started along c. All the others leave it out.", "Few compounds of Pa have been made, so a missing competing phase is likelier than usual.", "A partly filled 5f shell has several states in r²SCAN, and a calculation can end in one that is up to 0.1 eV per atom above the lowest, with another gap and another ranking of the magnetic orders.", "The moments on protactinium are the spins alone, without the orbital moment, which opposes the spin and is usually as large or larger. The real moments on protactinium, and their order, may be quite different, or they may vanish.", "r²SCAN puts the filled 5f levels of protactinium too high and the empty ones too low, so the real gap may be much wider than r²SCAN's.", "The ground state's two gaps alone don't show whether spin–orbit coupling has inverted the bands."], "caution": "Some of these results are doubtful; see the notes after them.", "structure": {"cell": {"a": 6.722, "b": 11.623, "c": 7.978, "beta": 106.29}, "sites": [["Tl", "2a", 0, 0, 0], ["Tl", "4g", 0, 0.334, 0], ["Mn", "2d", 0, 0.5, 0.5], ["Pa", "4h", 0, 0.1664, 0.5], ["S", "4i", 0.2453, 0, 0.7003], ["S", "8j", 0.2262, 0.3396, 0.6976]], "relaxed_in": "r²SCAN+rVV10", "starting_structure": "a calculated one from the Alexandria database"}, "values": {"magnetic_order": "antiferromagnetic", "kind_of_order_is_decided_in_this_method": true, "net_moment_μB_per_formula_unit": 0.0, "site_moments_μB": {"Mn": [4.33, -4.33], "Pa": [0.95, -0.95], "S1": [0.04, -0.04], "S2": [0.04, -0.04]}, "with_spin_orbit": {"sizes_of_spin_moments_μB": {"Mn": 4.32, "Pa": 0.83}}, "without_it_on_the_same_k_points": {"sizes_of_spin_moments_μB": {"Mn": 4.33, "Pa": 0.95}}, "list_of_orders": [{"order": "the ground state's order (spins opposed in none of the Pa–Pa pairs at 3.86 Å, all of the Mn–Pa pairs at 3.89 Å and all of the Mn–Mn pairs at 7.96 Å)", "energy_meV_per_magnetic_atom": -15.7}, {"order": "Mn opposed to Pa (spins opposed in none of the Pa–Pa pairs at 3.86 Å, all of the Mn–Pa pairs at 3.89 Å and none of the Mn–Mn pairs at 7.96 Å)", "energy_meV_per_magnetic_atom": -13.2}, {"order": "spins opposed in none of the Pa–Pa pairs at 3.86 Å, none of the Mn–Pa pairs at 3.89 Å and all of the Mn–Mn pairs at 7.96 Å", "energy_meV_per_magnetic_atom": -4.8}, {"order": "parallel spins", "energy_meV_per_magnetic_atom": 0}, {"order": "spins opposed in all of the Pa–Pa pairs at 3.86 Å, 2/3 of the Mn–Pa pairs at 3.89 Å and all of the Mn–Mn pairs at 7.96 Å", "energy_meV_per_magnetic_atom": 41}]}, "ground_state": {"method": "r²SCAN+rVV10", "program": "dft", "energy_above_hull_meV_per_atom": 83}, "notes_on_the_results": {"notes": ["By their coarse meshes of k-points, the list's energies can be several meV off.", "Spins are opposed in all of the Mn–Pa pairs at 3.88 Å and in none of the Pa–Pa pairs at 3.88 Å.", "This is the lowest state found from 12 collinear starts. The list's distances and energies, per Mn or Pa atom, are from rougher runs with fewer k-points, on the structure relaxed from parallel spins. With the two compared states relaxed and with the full k-points, this state lies 16.3 meV per Mn or Pa atom below parallel spins. The list leaves out further states, from +35 up."]}}